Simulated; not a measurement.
{"formula": "C14H11AgN6O3", "space_group": "P-1", "property": "Bader charges", "method": {"name": "r²SCAN+rVV10, with Bader's analysis of the density", "program": "our DFT code", "known_error": "In our tests on over 100 crystals, our DFT code's and VASP's mean charges of an element differed by 0.01 e in the median, and by about 0.3 e at most, in perchlorates, where our DFT code's match a calculation with all the electrons."}, "notes": ["Sites are numbered by element in the order of the structure's list, and are given only where an element's atoms differ by 0.05 e or more.", "A Bader charge is not an oxidation state: in a salt it's usually smaller, and in an alloy it also counts how the atoms share the space.", "Our own script averages the atoms' charges, and gives any maximum of the density on a bond between two like atoms of a non-metal or metalloid to those atoms.", "The remaining notes are on the crystal's structure and ground state.", "r²SCAN+rVV10 puts Cu's and Ag's filled d levels too high, so such a compound's gap is typically 0.6 to 1.1 eV too narrow, and can close."], "values": {"mean_charges_e": {"Ag": 0.65, "C": 0.35, "O": -0.59, "N": -0.93, "H": 0.17}, "charges_of_unlike_sites_e": {"C1": 0.58, "C2": 0.58, "C3": 1.68, "C4": 0.53, "C5": -0.02, "C6": 0.55, "C7": 0.54, "C8": 0.56, "C9": -0.03, "C10": -0.03, "C11": -0.04, "C12": -0.02, "C13": -0.02, "C14": -0.02, "O1": -0.57, "O2": -0.63, "O3": -0.57, "N1": -1.3, "N2": -1.28, "N3": -1.28, "N4": -1.28, "N5": -1.3, "N6": 0.87, "H1": 0.08, "H2": 0.09, "H3": 0.14, "H4": 0.12, "H5": 0.47, "H6": 0.49, "H7": 0.11, "H8": 0.11, "H9": 0.1, "H10": 0.08, "H11": 0.09}, "mean_basin_volumes_Å3": {"Ag": 20.9, "C": 9.7, "O": 15.8, "N": 12.5, "H": 5.3}}, "structure": {"cell": {"a": 7.73, "b": 8.674, "c": 10.632, "alpha": 96.01, "beta": 90.73, "gamma": 106.8}, "sites": [["Ag", "2i", 0.0127, 0.3089, 0.2451], ["C", "2i", 0.084, 0.6941, 0.297], ["C", "2i", 0.1114, 0.8386, 0.5014], ["C", "2i", 0.1159, 0.3975, 0.5532], ["C", "2i", 0.1546, 0.6632, 0.1712], ["C", "2i", 0.1699, 0.8333, 0.3779], ["C", "2i", 0.2033, 0.9682, 0.6028], ["C", "2i", 0.214, 0.4747, 0.0219], ["C", "2i", 0.2279, 0.0609, 0.8156], ["C", "2i", 0.2311, 0.7887, 0.0989], ["C", "2i", 0.2919, 0.5921, 0.944], ["C", "2i", 0.2991, 0.7519, 0.9829], ["C", "2i", 0.3327, 0.1086, 0.5757], ["C", "2i", 0.3557, 0.2048, 0.7961], ["C", "2i", 0.4105, 0.2277, 0.674], ["O", "2i", 0.2812, 0.1787, 0.1506], ["O", "2i", 0.423, 0.3756, 0.2925], ["O", "2i", 0.4867, 0.1467, 0.2786], ["N", "2i", 0.031, 0.2756, 0.4647], ["N", "2i", 0.0572, 0.4222, 0.6699], ["N", "2i", 0.1448, 0.5082, 0.1323], ["N", "2i", 0.1546, 0.9443, 0.7219], ["N", "2i", 0.2675, 0.5042, 0.5199], ["N", "2i", 0.3962, 0.2322, 0.2403], ["H", "2i", 0.1839, 0.0373, 0.9102], ["H", "2i", 0.2058, 0.3484, 0.9971], ["H", "2i", 0.2381, 0.9128, 0.1327], ["H", "2i", 0.2849, 0.9244, 0.3479], ["H", "2i", 0.3222, 0.4666, 0.4405], ["H", "2i", 0.3528, 0.5765, 0.5899], ["H", "2i", 0.3429, 0.5576, 0.8543], ["H", "2i", 0.3723, 0.1252, 0.4795], ["H", "2i", 0.3602, 0.8465, 0.9243], ["H", "2i", 0.4137, 0.295, 0.8752], ["H", "2i", 0.5121, 0.3376, 0.6565]], "relaxed_in": "r²SCAN+rVV10", "starting_structure": "a measured one from the Crystallography Open Database"}, "ground_state": {"method": "r²SCAN+rVV10", "program": "our DFT code", "energy_above_hull_meV_per_atom": 320, "magnetic_order": "none"}, "notes_on_the_results": {"notes": ["The remaining notes are on the crystal's structure and ground state.", "Its volume ends 8% smaller than in the measured structure from which it began. The calculation leaves out thermal and zero-point expansion."]}, "run_times": {"this_property": ["Our DFT code, r²SCAN+rVV10 single point with Bader charges (70 atoms, 64 k-points): 59 s on 16 vCPUs (Intel Xeon)."]}}